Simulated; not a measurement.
{"formula": "NaSr2OsO6", "space_group": "P2_1/c", "property": "plasma frequency and Fermi velocity", "method": {"name": "r²SCAN", "program": "The DFT code and BoltzTraP2 26.3.1", "known_error": "In our tests on 28 metals, its plasma frequencies missed the measured ones by 13% in the median and were mostly too high, most of all in the magnets Fe and FeSn, at 1.7 and 2.6 times the measured."}, "notes": ["BoltzTraP2 interpolated the bands from 586 irreducible k-points. The sums over the Fermi surface are at 300 K, without spin–orbit coupling. The plasma frequency is Drude's, unscreened. All electrons are taken to have one mean free path λ, which isn't calculated. Correlations that make electrons heavier are left out.", "These are the figures of the magnetic order that is given, and can change much with that order.", "The remaining notes are on the crystal's structure and ground state.", "Without a U, r²SCAN can turn an insulating oxide or halide with moments into a metal.", "The magnetic orders were compared without spin–orbit coupling, which is strong on Os, and can change which is lowest.", "r²SCAN can give a metal moments that are too large, or that the real one lacks, and can choose the wrong order."], "caution": "Some of these results are doubtful; see the notes after them.", "structure": {"cell": {"a": 5.665, "b": 5.828, "c": 9.935, "beta": 125.24}, "sites": [["Na", "2a", 0, 0, 0], ["Sr", "4e", 0.2567, 0.0521, 0.7462], ["Os", "2d", 0.5, 0, 0.5], ["O", "4e", 0.1967, 0.0221, 0.273], ["O", "4e", 0.2635, 0.6801, 0.0371], ["O", "4e", 0.3697, 0.2347, 0.042]], "relaxed_in": "r²SCAN", "starting_structure": "a calculated one from the Open Quantum Materials Database"}, "values": {"plasma_frequency_eV": 0.32, "rms_fermi_velocity_1e5_m_per_s": 0.68, "resistivity_times_mean_free_path_1e-16_ohm_m2": 357, "lowest_plasma_frequency_eV": 0.23, "highest_plasma_frequency_eV": 0.37, "resistivity_times_mean_free_path_along_best_axis_1e-16_ohm_m2": 287, "resistivity_times_mean_free_path_along_worst_axis_1e-16_ohm_m2": 647, "spin_polarisation_of_current_percent": 100}, "ground_state": {"method": "r²SCAN", "program": "dft", "energy_above_hull_meV_per_atom": 0, "magnetic_order": "ferromagnetic"}, "notes_on_the_results": {"notes": ["The plasma frequency is 0.37 eV along b, 0.36 at 17° from the normal to the ab plane and 0.23 at 17° from a, with a root mean square of 0.32.", "The resistivity times λ is 287 × 10⁻¹⁶ Ω m² along b, 296 at 21° from the normal to the ab plane and 647 at 15° from [10−1], with a harmonic mean of 357.", "The mean plasma frequency is 0.32 eV for the majority spin and 0.01 eV for the minority spin, which add in squares. In these sums the two spins have 0.12 and 0.00 states per eV and atom. With one relaxation time, the current's spin polarisation is 100%, in favour of the majority spin.", "In this method it has few carriers, whose number rests on a slight overlap of the bands, so these figures are only rough.", "The remaining notes are on the crystal's structure and ground state.", "Learned potentials relaxed some other structures of this formula and put them higher, and DFT didn't calculate them, so one may still be lower."]}, "run_times": {"this_property": ["r²SCAN single point with band energies, 5 runs (20 atoms, 336 k-points, spin-polarised): from 54 s (bands at 84 k-points) to 96 s (bands at 226 k-points) on 16 vCPUs (AMD EPYC), summing to 6.3 min.", "BoltzTraP2, band interpolation and Boltzmann transport, 3 runs (20 atoms, 8 bands): from 4 s (84 irreducible k-points) to 6 s (586 irreducible k-points) on 4 vCPUs (AMD EPYC), summing to 15 s.", "Together these used 1.7 vCPU-hours."]}}